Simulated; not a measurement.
{"reaction": "GeF4(CO) → GeF4 + CO", "what": "Loss of CO from carbonyltetrafluorogermanium as a neutral molecule, in the gas", "ligands": {"CO": "carbonyl"}, "about": "Each species is calculated as one uncharged molecule in vacuum, in its lowest form found, whatever its form in a real solid, liquid or vapour. Molecules are chosen to fill series, and some have never been made.", "series": ["Loss of CO from MF4(CO) as a neutral molecule, in the gas", "Loss of L from GeF4L as a neutral molecule, in the gas"], "method": {"program": "The DFT code, in Gaussian basis sets, with all electrons and scalar relativity (X2C).", "structures": "Shapes, conformers and spins were searched with the learned potential OrbMol-v2. The lowest few of each spin were then relaxed in PBE0-D3(BJ), which also gave the harmonic vibrations. That used x2c-TZVPPall on C and H, and the energies' basis on other atoms.", "energies": "Single points on those structures, each with a search for lower electronic states, in x2c-TZVPPall (quadruple zeta from K on) with added diffuse functions, and with no counterpoise correction. Open shells are unrestricted, and so is a singlet where that lowers it. Each species has the spin that is lowest in ωB97M-V, which is the main method. ωB97M(2) is a double hybrid.", "CCSD(T)": "On restricted Hartree–Fock orbitals, in x2c-TZVPPall, plus MP2's change on going to x2c-QZVPPall with added diffuse functions. Hf to Hg instead have cc-pwCVTZ-PP and cc-pwCVQZ-PP, with core potentials. The valence is correlated, with any shells just under it, and the rest is frozen. It isn't extrapolated to a complete basis.", "thermal_terms": "An ideal gas at 1 bar, of rigid rotors with PBE0-D3(BJ)'s unscaled harmonic vibrations. The entropy of modes under about 100 cm⁻¹ is damped by Grimme's formula. Only one conformer counts, so entropies and free energies of floppy molecules are rough. All the methods share these terms, and the spin–orbit shift.", "charges_and_bond_orders": "Intrinsic charges and spin populations come from the DFT code's own form of intrinsic atomic orbitals, and bond orders are Wiberg–Mayer indices in similar orbitals.", "spin_orbit_coupling": "Only degenerate radicals' first-order lowering is counted, from their PBE0 orbitals, or for a free atom from the DFT code's built-in PBE atom."}, "check_against_measurements": "This reaction counts as unchecked, as the check had too few cases like it. On 25 measured binding enthalpies of neutral ligands (mostly CO on transition metals, and amines and ethers on group 13), ωB97M-V is off by a mean of 13 kJ/mol (12%), and misses the marks that were set beforehand.", "check_of_the_search": "Of 139 random reactions that were searched again, with 2.5 times the effort and other random starts, 0 of 263 species and 2 of 32 saddles came out over 4 kJ/mol lower. The largest fall in a barrier was 41 kJ/mol (13%). The reaction enthalpies moved by a mean of 0.1 kJ/mol (0.04%). That leaves out 1 whose repeat hadn't ended.", "products_less_reactants": {"enthalpy_at_298_K_kJ_per_mol": {"ωB97M-V": 6.7, "PBE0-D3(BJ)": 6.3, "r²SCAN-D4": 6.3, "ωB97M(2)": 5.7, "CCSD(T)": 4.9}, "agreement": "The 5 values agree on its sign. They span 2 kJ/mol, or 26% of ωB97M-V's.", "its_parts_kJ_per_mol": {"ωB97M-V electronic energy": 10.7, "spin–orbit shift": 0.0, "PBE0-D3(BJ) zero-point energy": -2.5, "heating to 298 K": -1.4}, "PBE0-D3(BJ)_entropy_at_298_K_J_per_mol_K": 104, "ωB97M-V_Gibbs_energy_at_1_bar_kJ_per_mol": {"298 K": -24, "500 K": -48, "700 K": -72}, "D3(BJ)_dispersion's_part_of_PBE0's_value_kJ_per_mol": 4.1}, "the_broken_bond_in_PBE0-D3(BJ)": {"ligand": "CO", "binds": "not bonded to the centre", "distances_Å": {"Ge–C": 3.177}, "bond_order": 0.06, "ligand's_intrinsic_charge_e": 0.03, "ligand's_Bader_charge_e": 0.02, "electronic_energy_to_part_the_unrelaxed_fragments_kJ_per_mol": 12, "their_relaxation_afterwards_kJ_per_mol": {"the rest": -1, "the ligand": 0}}, "ceilings_on_the_rate": {"method": "A rough ceiling, as no path was searched: the equilibrium constant, times the rate at which the two products would rejoin if every collision of hard spheres 5 Å across did so, and at most kT/h. A barrier to rejoining, a change of spin or the need to line up makes the real rate lower, perhaps by powers of ten. It's the forward rate alone, in the high-pressure limit, so a small molecule at a reactor's pressure can be far slower, and a surface far faster. The rates aren't checked against measurements, and an error of 10 kJ/mol changes one 8-fold at 300 °C. The methods share their entropies, whose error can be tenfold too, and isn't in the spread.", "200 °C": "In every method it's at the cap that kT/h sets, 10^13.0 per s, so the energies don't limit it.", "300 °C": "In every method it's at the cap that kT/h sets, 10^13.1 per s, so the energies don't limit it.", "400 °C": "In every method it's at the cap that kT/h sets, 10^13.1 per s, so the energies don't limit it."}, "species": [{"species": "GeF4(CO)", "name": "carbonyltetrafluorogermanium", "formula": "CF4GeO", "spin": "singlet", "starts_relaxed": {"by the learned potential": 32, "by DFT, until clearly higher": 5}, "in_PBE0-D3(BJ)": {"bonds_to_the_centre": [{"ligand": "F", "count": 4, "distances_Å": {"Ge–F": 1.687}, "bond_order": 0.71, "relaxed_force_constant_N_per_m": 530, "ligand's_intrinsic_charge_e": -0.51}, {"ligand": "CO", "count": 1, "binds": "not bonded to the centre", "distances_Å": {"Ge–C": 3.177}, "bond_order": 0.06, "ligand's_intrinsic_charge_e": 0.03}], "angles_degrees": {"F–Ge–F": [108, 111]}, "centre's_charge_e": {"intrinsic": 2.02, "Bader": 2.73}, "dipole_moment_D": 0.88, "highest_filled_level_eV": -11.16, "orbital_gap_eV": 9.32, "zero_point_energy_kJ_per_mol": 41.7, "entropy_at_298_K_J_per_mol_K": 397, "strongest_harmonic_infrared_bands_[cm⁻¹,km/mol]": [[135, 1], [266, 136], [782, 125], [793, 209], [2254, 88]], "atoms_Å": "Ge 0.000 0.000 0.000; F 1.458 0.816 0.233; F -0.023 -0.794 -1.488; F -1.317 1.041 0.158; F -0.129 -1.173 1.210; C 0.240 2.211 -2.270; O 0.331 2.985 -3.076"}}, {"species": "GeF4", "name": "germanium tetrafluoride", "formula": "F4Ge", "spin": "singlet", "starts_relaxed": {"by the learned potential": 16, "by DFT, until clearly higher": 3}, "in_PBE0-D3(BJ)": {"bonds_to_the_centre": [{"ligand": "F", "count": 4, "distances_Å": {"Ge–F": 1.686}, "bond_order": 0.72, "relaxed_force_constant_N_per_m": 540, "ligand's_intrinsic_charge_e": -0.51}], "angles_degrees": {"F–Ge–F": [109]}, "centre's_charge_e": {"intrinsic": 2.05, "Bader": 2.73}, "dipole_moment_D": 0.0, "highest_filled_level_eV": -12.75, "orbital_gap_eV": 10.66, "zero_point_energy_kJ_per_mol": 25.7, "entropy_at_298_K_J_per_mol_K": 303, "strongest_harmonic_infrared_bands_[cm⁻¹,km/mol]": [[265, 124], [795, 334]], "atoms_Å": "Ge 0.000 0.000 0.000; F 1.228 -0.919 -0.701; F 0.504 1.603 0.133; F -0.352 -0.608 1.533; F -1.380 -0.076 -0.965"}}, {"species": "CO", "name": "carbon monoxide", "formula": "CO", "smiles": "[C-]#[O+]", "spin": "singlet"}], "notes_on_the_results": {"remarks": ["In the lowest form found, CO is only loosely held, over 1.3 times the sum of the covalent radii from the centre."]}, "run_times": ["search over shapes, conformers and spins, with the learned potential OrbMol-v2, 3 runs (2 to 7 atoms): 11 to 35 s each on 4 vCPUs (AMD EPYC, Intel Xeon).", "PBE0-D3(BJ) relaxations and vibrations, in the DFT code, 3 runs (2 to 7 atoms): 6 to 477 s each on 4 vCPUs (AMD EPYC).", "single points in four functionals, with PBE0's charges and bond orders, in the DFT code, 3 runs (2 to 7 atoms): 9 to 91 s each on 4 vCPUs (AMD EPYC).", "CCSD(T) in a triple-zeta basis, and MP2 in a quadruple-zeta one, in the DFT code, 2 runs (5 to 7 atoms): 12 to 49 s each on 8 vCPUs (AMD EPYC).", "CCSD(T) in a triple-zeta basis, and MP2 in a quadruple-zeta one, in the DFT code (2 atoms): 3 s on 4 vCPUs (AMD EPYC).", "PBE0-D3(BJ) single points of the two unrelaxed fragments, in the DFT code (5 atoms): 9 s on 4 vCPUs (AMD EPYC)."]}